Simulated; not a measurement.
{"material": "amorphous Hf₀.₈Ba₀.₂O₁.₈ on GaN", "family": "amorphous insulators on GaN and silicon carbide", "design": {"channel": "GaN", "host": "Hf", "guest": "Ba", "share": 0.2, "nitrogen": 0}, "what": "one cell of amorphous Hf₀.₈Ba₀.₂O₁.₈", "formula": "Ba7Hf28O63", "method": "Quenched from the melt with the learned potential PET-MAD, which also gave the vibrations, and relaxed with its cell in r²SCAN (our DFT code). The gap with vibrations is from one snapshot, so its difference from the gap at rest is noisy. A gap is at Γ. It passes over one filled level for every 20 anions, and up to as many empty ones that are spread over fewer than ten atoms. The optical permittivity is from r²SCAN in VASP.", "check_against_measurements": {"summary": "Barriers for holes were compared with 18 photoemission values from three groups, mostly of simple oxides on GaN. A change of insulator within one group's values was 0.63 eV off, against 1.03 eV for predicting no change, but among the metal oxides alone it was hardly better than predicting no change. Barriers for electrons failed the same check (1.6 eV off, no better than no change), and oxynitrides, the interface's own dipole and the other properties are unchecked.", "properties": {"barrier for holes": {"bar": "missed, with an error in a change of 0.63 eV, where 0.5 was allowed and predicting no change gives 1.03", "least_change_taken_as_resolved": "0.65 eV"}}, "failed": {"barrier for electrons": "an error in a change of 1.63 eV, against a bar of 0.50 and 1.60 for predicting no change"}}, "known_limit": "Against 12 measured cases on GaN and SiC, ten of this method's conduction edges were within about 0.8 eV, as often high as low. MgO's was about 3 eV too low, and that of an oxide of Al and Ti 1.5 eV too high. So a change in the barrier for electrons between insulators was no better than predicting none.", "caveats": ["By our own rule, a cell is partly crystallised if its cations' strongest Bragg peak is over half a perfect crystal's. Glassy ones have 0.15 to 0.4 of it, and some lie between.", "The hybrid's gaps of these glasses can miss those of real films by about 2 eV either way. Silica's is 9.9 eV against a measured 8.9 (Afanas'ev and Stesmans, 2000), and MgO's barriers on GaN are 2.3 eV for holes and 0.1 for electrons, against a measured 1.2 and 2.8 (Supardan and colleagues, 2019)."], "quench_ps": 13.8, "partly_crystallised": false, "density_g_cm3": 7.892, "optical_permittivity_zz": 3.823, "gap_ev": {"r2scan": 4.688, "hse06": 5.689, "dielectric_dependent_pbe0": 6.543, "dielectric_dependent_pbe0_with_vibrations": 6.352}, "cations": {"Ba": {"anions_around": 6.429, "median_bond_angstrom": 2.79}, "Hf": {"anions_around": 6.107, "median_bond_angstrom": 2.095}}, "largest_force_left_ev_angstrom": 0.051, "structure_from_learned_potential": {"lattice_angstrom": [[11.353, 0.0, 0.0], [0.0, 11.353, 0.0], [0.0, 0.0, 11.353]], "sites_fractional": [["Ba", 0.8982, 0.9106, 0.1001], ["Hf", 0.6013, 0.4326, 0.0252], ["Ba", 0.313, 0.6337, 0.0666], ["Hf", 0.1458, 0.1049, 0.9794], ["Hf", 0.1366, 0.3893, 0.8378], ["O", 0.2427, 0.5075, 0.8941], ["O", 0.64, 0.5284, 0.182], ["Hf", 0.4701, 0.0681, 0.43], ["O", 0.8876, 0.6729, 0.8509], ["O", 0.0015, 0.0255, 0.8774], ["O", 0.375, 0.3316, 0.3393], ["O", 0.4751, 0.8586, 0.8042], ["O", 0.9502, 0.2961, 0.7266], ["Hf", 0.501, 0.2686, 0.7471], ["O", 0.6927, 0.0464, 0.1374], ["O", 0.251, 0.9816, 0.8983], ["O", 0.8184, 0.3715, 0.5276], ["O", 0.5293, 0.4278, 0.4797], ["Hf", 0.2206, 0.9776, 0.3064], ["O", 0.9535, 0.4792, 0.1573], ["Hf", 0.9048, 0.1346, 0.7788], ["O", 0.8594, 0.5699, 0.3446], ["Ba", 0.3703, 0.623, 0.7266], ["O", 0.9928, 0.4265, 0.9305], ["Hf", 0.7284, 0.1746, 0.2625], ["O", 0.52, 0.5561, 0.9396], ["Hf", 0.8868, 0.7325, 0.449], ["Hf", 0.6168, 0.9622, 0.7273], ["O", 0.1104, 0.0114, 0.147], ["O", 0.5484, 0.1676, 0.2972], ["O", 0.4742, 0.3623, 0.1393], ["O", 0.4896, 0.0919, 0.0505], ["O", 0.2118, 0.259, 0.5574], ["O", 0.3077, 0.0189, 0.4597], ["O", 0.705, 0.2743, 0.1032], ["Hf", 0.042, 0.2969, 0.5705], ["Hf", 0.7328, 0.6727, 0.2328], ["O", 0.1996, 0.5774, 0.2556], ["O", 0.0205, 0.2105, 0.069], ["O", 0.0009, 0.1069, 0.6146], ["Hf", 0.656, 0.2973, 0.5097], ["O", 0.8181, 0.2018, 0.9232], ["O", 0.6435, 0.8069, 0.1703], ["O", 0.81, 0.6825, 0.0772], ["Hf", 0.0353, 0.1569, 0.2467], ["Hf", 0.5235, 0.4378, 0.2974], ["Hf", 0.6519, 0.1427, 0.9833], ["Hf", 0.0982, 0.588, 0.5638], ["O", 0.695, 0.3529, 0.3361], ["O", 0.268, 0.8111, 0.2992], ["Hf", 0.8817, 0.3282, 0.0515], ["O", 0.1628, 0.2153, 0.8361], ["O", 0.4302, 0.7223, 0.5051], ["O", 0.0564, 0.6847, 0.0784], ["O", 0.4398, 0.5917, 0.2883], ["O", 0.6588, 0.8039, 0.6598], ["Hf", 0.369, 0.2118, 0.1906], ["Hf", 0.3495, 0.3633, 0.5151], ["O", 0.2072, 0.18, 0.275], ["O", 0.873, 0.0601, 0.281], ["O", 0.7702, 0.0528, 0.7035], ["O", 0.0348, 0.4409, 0.454], ["O", 0.4819, 0.0956, 0.7867], ["O", 0.5665, 0.2912, 0.9117], ["Ba", 0.6448, 0.7393, 0.9308], ["Hf", 0.9313, 0.59, 0.9936], ["Hf", 0.8834, 0.3981, 0.3663], ["O", 0.8851, 0.2772, 0.2284], ["O", 0.5499, 0.9217, 0.3564], ["O", 0.9273, 0.6394, 0.5948], ["O", 0.2728, 0.5289, 0.5054], ["O", 0.7377, 0.1436, 0.4487], ["O", 0.5355, 0.9767, 0.5693], ["O", 0.9792, 0.2278, 0.4151], ["O", 0.1676, 0.7105, 0.6634], ["O", 0.4811, 0.2115, 0.552], ["O", 0.8863, 0.8899, 0.5214], ["Hf", 0.5388, 0.9505, 0.1763], ["Ba", 0.8153, 0.4807, 0.7309], ["Ba", 0.2327, 0.0544, 0.6666], ["Hf", 0.9079, 0.0543, 0.466], ["O", 0.3825, 0.0345, 0.244], ["O", 0.1043, 0.4476, 0.676], ["O", 0.0687, 0.6885, 0.4151], ["O", 0.0648, 0.0146, 0.3828], ["O", 0.6508, 0.3213, 0.6849], ["O", 0.6571, 0.9805, 0.9069], ["Hf", 0.0322, 0.6204, 0.2426], ["Ba", 0.9864, 0.8254, 0.7357], ["O", 0.4444, 0.8587, 0.0552], ["Hf", 0.3093, 0.6595, 0.3766], ["O", 0.9044, 0.7661, 0.2707], ["Hf", 0.4201, 0.9733, 0.923], ["Hf", 0.5761, 0.8097, 0.4996], ["O", 0.3836, 0.3836, 0.6953], ["O", 0.2766, 0.1992, 0.047], ["O", 0.7751, 0.4626, 0.9762], ["O", 0.7054, 0.7247, 0.4119]]}, "structure_after_r2scan": {"lattice_angstrom": [[11.134, 0.009, -0.092], [0.009, 11.322, -0.038], [-0.092, -0.038, 11.63]], "sites_fractional": [["Ba", 0.9039, 0.9093, 0.1016], ["Hf", 0.5973, 0.433, 0.0289], ["Ba", 0.3126, 0.6354, 0.0691], ["Hf", 0.1467, 0.1099, 0.9792], ["Hf", 0.1334, 0.3909, 0.836], ["O", 0.2375, 0.5138, 0.8909], ["O", 0.6411, 0.5272, 0.1836], ["Hf", 0.4724, 0.0662, 0.4276], ["O", 0.882, 0.6759, 0.8538], ["O", 0.0009, 0.0294, 0.8752], ["O", 0.3802, 0.3312, 0.3427], ["O", 0.4698, 0.8536, 0.8035], ["O", 0.9548, 0.2961, 0.7305], ["Hf", 0.5033, 0.2656, 0.7479], ["O", 0.6958, 0.0473, 0.1331], ["O", 0.2517, 0.985, 0.9044], ["O", 0.8212, 0.3715, 0.5323], ["O", 0.5343, 0.4302, 0.4815], ["Hf", 0.2201, 0.9741, 0.3037], ["O", 0.961, 0.4813, 0.1449], ["Hf", 0.9003, 0.1354, 0.7803], ["O", 0.8673, 0.5658, 0.3355], ["Ba", 0.3698, 0.629, 0.7285], ["O", 0.9889, 0.4268, 0.9275], ["Hf", 0.7293, 0.177, 0.2603], ["O", 0.5153, 0.5592, 0.948], ["Hf", 0.8914, 0.731, 0.4436], ["Hf", 0.6082, 0.9546, 0.7242], ["O", 0.112, 0.0133, 0.1494], ["O", 0.5489, 0.1575, 0.2885], ["O", 0.4729, 0.3644, 0.1445], ["O", 0.4856, 0.0959, 0.0506], ["O", 0.2145, 0.2584, 0.562], ["O", 0.3095, 0.0147, 0.456], ["O", 0.7064, 0.2761, 0.1047], ["Hf", 0.0414, 0.2955, 0.5742], ["Hf", 0.7339, 0.6736, 0.231], ["O", 0.2024, 0.5694, 0.2539], ["O", 0.0143, 0.2067, 0.0707], ["O", 0.9947, 0.1075, 0.6138], ["Hf", 0.6569, 0.2957, 0.5126], ["O", 0.8145, 0.2032, 0.9207], ["O", 0.6455, 0.8093, 0.1705], ["O", 0.8126, 0.6807, 0.0796], ["Hf", 0.036, 0.1595, 0.247], ["Hf", 0.5248, 0.4407, 0.3004], ["Hf", 0.652, 0.1444, 0.9858], ["Hf", 0.0992, 0.5879, 0.5659], ["O", 0.6944, 0.3495, 0.34], ["O", 0.2625, 0.8065, 0.2944], ["Hf", 0.8831, 0.3327, 0.0545], ["O", 0.1691, 0.218, 0.8405], ["O", 0.4264, 0.7279, 0.5023], ["O", 0.06, 0.6885, 0.0802], ["O", 0.442, 0.595, 0.295], ["O", 0.6548, 0.798, 0.6562], ["Hf", 0.3681, 0.2135, 0.1933], ["Hf", 0.3528, 0.3635, 0.5154], ["O", 0.2083, 0.1837, 0.2794], ["O", 0.8726, 0.0628, 0.2792], ["O", 0.7691, 0.0374, 0.7139], ["O", 0.038, 0.4382, 0.4597], ["O", 0.4687, 0.0935, 0.7759], ["O", 0.5624, 0.2916, 0.9115], ["Ba", 0.6442, 0.7411, 0.9385], ["Hf", 0.9347, 0.5925, 0.9924], ["Hf", 0.8846, 0.3961, 0.3741], ["O", 0.8895, 0.2857, 0.2313], ["O", 0.5526, 0.9199, 0.3546], ["O", 0.9243, 0.6396, 0.5887], ["O", 0.2748, 0.5294, 0.507], ["O", 0.7362, 0.1424, 0.4461], ["O", 0.538, 0.9754, 0.5652], ["O", 0.9792, 0.2272, 0.4174], ["O", 0.1632, 0.714, 0.6647], ["O", 0.4832, 0.2109, 0.5458], ["O", 0.8853, 0.889, 0.5142], ["Hf", 0.5395, 0.9546, 0.1773], ["Ba", 0.8156, 0.4808, 0.7339], ["Ba", 0.2385, 0.0497, 0.6661], ["Hf", 0.9097, 0.0545, 0.4618], ["O", 0.3789, 0.0321, 0.2404], ["O", 0.1037, 0.4494, 0.6769], ["O", 0.077, 0.6827, 0.4147], ["O", 0.0651, 0.0147, 0.3807], ["O", 0.6587, 0.3058, 0.6865], ["O", 0.6395, 0.9844, 0.905], ["Hf", 0.0351, 0.6189, 0.2388], ["Ba", 0.9693, 0.8283, 0.7293], ["O", 0.4474, 0.8604, 0.0538], ["Hf", 0.3044, 0.6583, 0.378], ["O", 0.9081, 0.7665, 0.2706], ["Hf", 0.4248, 0.9731, 0.9239], ["Hf", 0.5779, 0.8078, 0.4951], ["O", 0.3937, 0.3867, 0.6904], ["O", 0.2699, 0.2101, 0.0548], ["O", 0.7708, 0.4649, 0.978], ["O", 0.7074, 0.7191, 0.4081]]}, "run_times": ["r²SCAN and HSE06 on the channel's crystal in our DFT code (4 atoms): 11 s on 16 vCPUs (Intel Xeon).", "melt, quench and vibrations of the glass with PET-MAD, 6 runs (98 atoms): 853 to 956 s each on 4 vCPUs (Intel Xeon).", "r²SCAN relaxation of the glass in our DFT code, 6 runs (98 atoms): 169 to 1,075 s each on 16 vCPUs (AMD EPYC, Intel Xeon).", "levels of the glass in our DFT code, once with HSE06 and twice with dielectric-dependent PBE0, 6 runs (98 atoms): 490 to 875 s each on 16 vCPUs (AMD EPYC, Intel Xeon).", "melt and quench of the insulator on the channel with PET-MAD, 10 runs (275 atoms): 776 to 3,564 s each on 16 vCPUs (AMD EPYC, Intel Xeon).", "r²SCAN relaxation of the stack in our DFT code, 10 runs (365 atoms): 426 to 1,045 s each on 16 vCPUs (AMD EPYC, Intel Xeon)."]}